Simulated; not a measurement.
{"film": "Ir", "face": "Ir(111)", "precursor": "Ir(MeCp)(chd)", "co_reactants": ["O2", "NH3"], "abbreviations": {"MeCpH": "1-methylcyclopentadiene, C6H8", "MeCp": "methylcyclopentadienyl, C6H7", "chd": "1,3-cyclohexadiene, C6H8", "C6H6": "benzene, C6H6"}, "about": "A calculated cycle of thermal atomic layer deposition (ALD), in growth on one face of the film itself, so it says nothing of nucleation on another material. Its values are calculated, and use a measurement only where they say so. The precursor and the process may never have been tried, and volatility wasn't calculated. * marks an adsorbed species, (g) a gas and (s) a solid. Formulas show which atoms are joined, and no multiple bonds.", "caveat": "In rev-vdW-DF2's tests of this slab with Cl, CO and an adatom, a finer k-mesh than the energies' moved an energy of adsorption by up to 0.02 eV (1.0%), a wider cell (where the site was the same) by 0.05 eV (2.3%), and more held layers by 0.06 eV (2.9%), where the percentages are of those energies' mean size.", "series": ["Thermal ALD on Ir(111) with O2 and then NH3, in which the metal's precursor changes", "Thermal ALD on Ir(111) from Ir(MeCp)(chd), in which the co-reactant changes", "Thermal ALD from Ir(MeCp)(chd) and O2 and then NH3, in which the film or its face changes"], "conditions": "Ir(MeCp)(chd) at 10 Pa for 2 s, then O2 at 100 Pa for 10 s, then NH3 at 100 Pa for 10 s, each followed by 5 s in vacuum.", "method": {"slab": "The slab was cut from the crystal at rev-vdW-DF2's lattice (a = 3.859 Å), and is 11.1 Å thick, with its lowest 67% of atoms held.", "dft": "Plane-wave PAW DFT in our DFT code. Each adsorbed fragment and each step was calculated alone on a slab about 11 to 14 Å wide. Learned potentials proposed poses and paths, and rev-vdW-DF2 gave the structures and the adsorbates' harmonic vibrations. r²SCAN+rVV10, optB88-vdW and RPBE are single points on those. optB88-vdW is close kin to rev-vdW-DF2, so their agreement shows little. RPBE has no dispersion, and can leave a molecule unbound on those structures, which acts as a false barrier to its landing, so its kinetics means little for bulky precursors.", "network": "The steps were listed by rule: the loss of each ligand, the scissions of small fragments, chosen transfers of H and of ligands, and the ways to volatile products. A step outside that list may be faster. A metal complex or silane that any of our cycles doses is taken only in the pose in which it lands, even where a step makes it on the face. Some have a form that is lower by 0.2 to about 2 eV, so such a step can be far too slow. A larger ligand breaks down only by the one or two routes that a rough search with the learned potential PET-MAD found easiest, and takes H in one order. That choice matters: for one Ru precursor, adding other cycles' carbon fragments cut the growth 7 to 600 times, and the precursor's own deposition thousands of times.", "rates": "Harmonic transition-state theory, on the adsorbates' own modes less a saddle's lowest, with those under 50 cm⁻¹ raised to that, and ideal gases with their full entropy. There's no tunnelling, and equivalent paths count once. Diffusion and a molecule's landing in its adsorbed state are assumed to have no barrier. An atom joins or leaves a solid, with no barrier, as a bare adatom. On a flat face a lone one usually lies well above the solid, so the last ligand may leave more easily at a real step or island. A metal atom can also do so with one of the face's O, as at a kink, and in a further run with one halogen. Either can give etching, which may or may not be real. Where DFT's layers of a compound film's own elements, or of Al or Zn, gather into islands, atoms also pass straight between those and the solids, which can speed etching as well as growth, though a step's values are a lone adatom's. Other atoms first have to leave theirs.", "simulation": "Our own mean-field rate equations, with 15 sites a nm² and nothing fitted to measurements, ran from the clean face for up to 100 cycles. Residues can go on building up for thousands, so even a growth that isn't marked as still changing may later fall, or stop. By-products never return, one with a metal, Si or B but no C or H leaves no faster than its vapour pressure in that functional allows (where it isn't also a reactant, and the calculated solids and 100 Pa of O2 can make it up; RPBE's is often many powers of ten above the others', and can give false etching), and the face keeps its structure. In a cycle, residues stay on top and block the face, and a solid that their chemical potentials favour is only noted. The precursor was also run by itself, on the steps that all its cycles on this face share, and once more with its metal's carbides, nitrides, oxides and phosphides free to grow and one atomic layer of the film within reach. Any carbon of its own can also become graphite, with no barrier, in a third such run, and in no other. In those three its own O, and its N except on a nitride, are crowded as its other fragments are. No other solid has a surface of its own, so the model can miss the growth of an oxide that ends a real window. The cycles ended sooner only where they repeated exactly, or were very slow to integrate. Any others are marked as still changing if their deposit varied by over 5% plus 0.005 atoms a nm² in the last 30, unless they swing. A swing's mean can depend on the time steps. Bare foreign adatoms that are under 1e-20 a site name no solid, unless the face also holds islands of them, or bare carbon chains.", "crowding": "A fragment's binding weakens as in DFT's layers of it, or of one with the same two or more atoms other than H, and steeply beyond the densest, which a small cell can make too sharp for a large ligand. Any other, and NH3, is raised by the layer's spreading pressure times its van der Waals footprint, and if it's volatile by at most its binding. Any attraction in DFT's layers is left out, unless single atoms gather into islands. A gas with a calculated vapour pressure counts as volatile above 1e-4 Pa, a sharp switch that can itself start or stop the growth. Only this cycle's own layers lend their curves, so another cycle on this face may crowd the same fragment differently. A molecule that may lie on top of the layer takes almost no room, so one that evaporates slowly can pile up past a layer. A metal complex's saddle is raised as its reactants are, and any other by the mean of its two sides. There are no hydrogen bonds between unlike species, so NH3 and H2O are hindered too much. In 5678 of our rev-vdW-DF2 calculations of a fragment or a saddle in a layer of another, made after this rule was chosen, the mean rise was 0.52 eV, and 0.80 eV by this rule, whose mean error was 0.50 eV (77% of the rises' mean size). 40% of those layers were of O, CO, Cl or F, and 75% on pure metals. A full layer can jam, since a step's products need their whole size in it, which can give a false lack of growth. Growth can be very sensitive to those sizes: making one residue 7% smaller cut one cycle's a hundredfold, and giving fragments that differ only in H their own sizes, in place of one, moved some onsets by over 200 K, in several functionals alike. The model also assumes that H crowds only H, that bare metal atoms crowd only each other, that a co-reactant's own O, N, halogen, Si, B, Al or Zn species crowd only each other (but for O beside a halide or oxide precursor), and that all the rest crowd each other. In DFT's layers those groups do crowd each other. The assumption stands in for a real layer's defects and for reactions on top of it, so the groups' amounts can add up to more than a real face holds. One further run has a single group. Where a layer was calculated in two cells, and its lone fragment binds more strongly in the wider one than in the narrower, that gain counts as part of the crowding here, also for the fragments that take its curve, and so isn't in the printed steps."}, "checks_against_measurements": ["This model missed our pass mark against published processes (70% of each outcome right, and temperatures within 50 K, better than guessing their median and 75% in order). So did an earlier version, whose cases guided its changes. It ran at its own doses, on flat faces, and is fitted to no case, but wasn't built blind to any. Growth counted, self-limited or not, at any temperature that the paper tried, unless one foreign solid stayed favoured. The figures are rev-vdW-DF2's. Its new cases are too few for a pass. Of 6 processes that grew the metal, it grew it in 3, but all of those are just old cases with one more dose. In 6 that grew an oxide or a nitride, it grew no metal, but nothing else either. For 7 precursors, its temperatures of decomposition were a mean 219 K from the published ones (42% of the absolute temperature; +162 K with its sign), or 120 K (23%; +40 K) if their carbon can become graphite, against 85 K for guessing their median. Many of the published ones are only upper bounds, and one is disputed. On the old cases, which are no test of the changes, it grew the metal in 19 of the 24 that did (RPBE in 4, and rev-vdW-DF2 in 2 if every adsorbate crowds every other), and wrongly in 3 of the 11 that didn't. It was off by 78 K (16%; +58 K) in 18 lowest reported temperatures of growth, against 47 K for guessing, and by 267 K (50%; +255 K) in 8 of decomposition, or 126 K (24%; +37 K) with graphite, against 86 K. Temperatures outside 50 to 650 °C count as those ends, and without graphite 9 of the 15 precursors didn't decompose below 650 °C. Most of the processes that grew the metal burn the ligands of Ru, Rh or Ir, and none confirms the model's growth from a chloride, or of a silicide or an aluminide.", "Against the tabulated enthalpies of 26 whole reactions of 12 precursors (halides, carbonyls and RuO₄), for each molecule of precursor, the mean absolute error was 1.57 eV (47% of the mean size) in rev-vdW-DF2, 1.59 (47%) in r²SCAN+rVV10, 1.94 (57%) in optB88-vdW and 1.76 (52%) in RPBE. Every one was too far uphill in every method, so the methods' spread doesn't show this error. VASP repeated three of them in all but RPBE, and was a further 0.05 to 0.36 eV uphill (2% to 13% of the error). In rev-vdW-DF2, 93 differences between them of over 0.3 eV (5.1 on average) were 15% off, and 95% had the right sign. So rev-vdW-DF2 missed our pass mark (0.5 eV and 15%). For 3 that burn two precursors' ligands, the mean absolute error was 5.53 eV (8.9% of the mean size) in rev-vdW-DF2, 4.46 (7.1%) in r²SCAN+rVV10, 5.67 (9.1%) in optB88-vdW and 4.88 (7.8%) in RPBE. So rev-vdW-DF2 missed our pass mark (the same).", "Against 15 barriers of small molecules on Ru, Rh, Ir and NiAl, derived from measurements (three are those of functionals that match molecular beams, one of them RPBE), the mean absolute error was 0.41 eV (46% of the mean size) in rev-vdW-DF2, 0.50 (55%) in r²SCAN+rVV10, 0.35 (39%) in optB88-vdW and 0.16 (18%) in RPBE. On average rev-vdW-DF2 put the 7 from the gas 0.56 eV (77%) too low, the 5 splittings on the surface 0.29 eV (31%) too low and the 3 recombinations 0.28 eV (22%) too high. In rev-vdW-DF2, 29 differences between them of over 0.2 eV (0.87 on average) were 58% off, and 86% had the right sign. So rev-vdW-DF2 missed our pass mark (0.2 eV and 25%, with differences under 50% off and 85% right in sign). RPBE met it. Trends between faces are barely tested. No measured case had a halogen, a precursor or a large ligand, or was on Mo or a silicide.", "Against 9 binding energies of H, O and small molecules on Ru, Rh and Ir, derived from measurements, the mean absolute error was 0.33 eV (29% of the mean size) in rev-vdW-DF2, 0.49 (43%) in r²SCAN+rVV10, 0.33 (29%) in optB88-vdW and 0.29 (25%) in RPBE. In rev-vdW-DF2, all of them were too strong. RPBE's error is mostly that of NH₃ and two alkanes, which it binds too weakly or not at all. In rev-vdW-DF2, 7 differences between them of over 0.2 eV (0.61 on average) were 25% off, and 100% had the right sign. So rev-vdW-DF2 missed our pass mark (0.2 eV and 25%, with differences under 50% off and 85% right in sign). Trends between faces are barely tested. No measured case had a halogen, a precursor or a large ligand, or was on Mo or a compound."], "this_network": {"fragments": 121, "steps": {"with a saddle": 207, "with no saddle on their lowest proposed path": 1, "with an estimated top": 7, "left out for want of a value": 1}, "layers": 18, "left_out": ["CH3CH* + O* → CH3C* + OH*"]}, "how_steps_are_given": "Each functional's list is the reaction energy and the barrier (electronic, in eV), and log10 of the rate constant per second at 200, 300 and 400 °C. All are for the bare face, and count from reactants that lie apart, so crowding changes them. A rate is the constant times each reactant's coverage, and a landing's is for one site at its dose's pressure. The bonds and the prefactor are rev-vdW-DF2's, and the prefactor goes with the electronic barrier at 300 °C. The lists of fastest steps rank only scissions, chosen transfers and desorption, and not additions or most other reverse steps, which may be faster.", "cycle": {"simulation": "rev-vdW-DF2's at 275 °C", "outcome": "self-limited growth", "its last cycle's balance for each Ir atom, to two figures, without traces but with side reactions, which an endless supply of gas can make huge": "Ir(MeCp)(chd)(g) + 14 O2(g) + 4.5 NH3(g) → Ir(s) + 0.29 C6H6(g) + 9.4 CO2(g) + 0.85 HCN(g) + 4.3 H2(g) + 1.2 N2(g) + 1.1 NO(g) + 8.5 H2O(g)", "route": "One closed route along that cycle's net flows, for one unit of Ir. Others run beside it, so its net reaction needn't be the balance. On balance this route takes up no NH3.", "net": {"reaction": "Ir(MeCp)(chd)(g) + 63/4 O2(g) → Ir(s) + 12 CO2(g) + 15/2 H2O(g)", "electronic energy, and free energy at 200, 300 and 400 °C with each gas at 1 bar, in eV": {"rev-vdW-DF2": [-66.17, -67.4, -67.74, -68.09], "r²SCAN+rVV10": [-65.55, -66.78, -67.12, -67.47], "optB88-vdW": [-66.25, -67.48, -67.82, -68.17], "RPBE": [-65.16, -66.39, -66.73, -67.08]}, "agreement": "The functionals agree on the sign at 300 °C, where they differ by up to 1.09 eV, or 2% of its mean size.", "by_other_methods": {"about": "Enthalpy at 298 K, partly from measurement. The gases and the solid's free atoms are in each method, in Gaussians, with rev-vdW-DF2's vibrations. The atoms condense by their elements' measured enthalpies of sublimation (CRC Handbook, 2000), and a compound forms from its elements in rev-vdW-DF2. It has no spin–orbit coupling, whose lowering of a heavy atom would put deposition further downhill. No rate or simulation uses it. Against the tabulated enthalpies of 12 reductions of gaseous halides and oxides by H₂, the mean absolute error was 0.46 eV (20% of the mean size) in ωB97M-V, 0.55 (23%) in ωB97M(2) and 0.35 (15%) in CCSD(T). So ωB97M-V missed our pass mark (0.5 eV and 15%). On the 26 reactions by which the slabs' methods were checked, the mean absolute error was 0.72 eV (21% of the mean size) in ωB97M-V, 0.85 (25%) in ωB97M(2) and 0.32 (9.4%) in CCSD(T). On the 3 that burn ligands, the mean absolute error was 1.68 eV (2.7% of the mean size) in ωB97M-V, 1.68 (2.7%) in ωB97M(2) and 0.32 (2.1%) in CCSD(T) (on the 1 that gave a value). No scored case had Rh or Ir.", "enthalpy_at_25_°C_eV": {"CCSD(T)": -69.5, "ωB97M-V": -68.44, "ωB97M(2)": -67.99}}}, "doses": [{"dose": "Ir(MeCp)(chd)", "sum": "Ir(MeCp)(chd)(g) + 10 C* → Ir(s) + CCHCHCHC* + 5/2 CCHCHC* + 7 CH*", "steps": [{"step": "Ir(MeCp)(chd)(g) → Ir(MeCp)(chd)*", "rev-vdW-DF2": [-1.18, 0.0, 3.6, 3.6, 3.6], "r²SCAN+rVV10": [-1.57, 0.0, 3.6, 3.6, 3.6], "optB88-vdW": [-1.26, 0.0, 3.6, 3.6, 3.6], "RPBE": [0.53, 0.53, -7.6, -6.5, -5.7]}, {"step": "Ir(MeCp)(chd)* → Ir(chd)* + (MeCp)*", "note": "Its top isn't a converged saddle, but is held where a learned potential's was.", "rev-vdW-DF2": [-2.94, 0.32, 9.7, 10.1, 10.4], "r²SCAN+rVV10": [-3.18, 0.25, 10.5, 10.8, 11.0], "optB88-vdW": [-2.81, 0.43, 8.5, 9.1, 9.6], "RPBE": [-2.25, 1.01, 2.3, 4.0, 5.2], "log10_prefactor": 12.9}, {"step": "Ir(chd)* → Ir(cyclo[CH2CHCHCHCHCH])* + H*", "rev-vdW-DF2": [-0.08, 0.57, 8.1, 8.8, 9.4], "r²SCAN+rVV10": [-0.14, 0.59, 7.8, 8.7, 9.2], "optB88-vdW": [-0.04, 0.58, 8.0, 8.8, 9.3], "RPBE": [0.04, 0.87, 4.9, 6.2, 7.2], "bonds_at_the_saddle": "C–H 1.53 Å", "log10_prefactor": 13.9}, {"step": "Ir(cyclo[CH2CHCHCHCHCH])* → Ir* + cyclo[CH2CHCHCHCHCH]*", "rev-vdW-DF2": [0.1, 0.68, 4.5, 5.6, 6.4], "r²SCAN+rVV10": [0.0, 0.62, 5.2, 6.2, 6.9], "optB88-vdW": [0.19, 0.78, 3.5, 4.8, 5.7], "RPBE": [0.91, 1.55, -4.7, -2.0, -0.1], "bonds_at_the_saddle": "Ir–C 2.31 Å", "log10_prefactor": 11.6}, {"step": "cyclo[CH2CHCHCHCHCH]* → C6H6* + H*", "rev-vdW-DF2": [-0.47, 0.44, 9.3, 9.9, 10.4], "r²SCAN+rVV10": [-0.54, 0.41, 9.6, 10.2, 10.6], "optB88-vdW": [-0.41, 0.54, 8.2, 9.0, 9.6], "RPBE": [-0.35, 0.55, 8.1, 9.0, 9.6], "bonds_at_the_saddle": "C–H 1.50 Å", "log10_prefactor": 13.8}, {"step": "(MeCp)* → cyclo[C(CH2)CHCHCHCH]* + H*", "rev-vdW-DF2": [-0.49, 0.51, 9.1, 9.9, 10.4], "r²SCAN+rVV10": [-0.62, 0.43, 9.9, 10.5, 11.0], "optB88-vdW": [-0.43, 0.61, 8.0, 9.0, 9.6], "RPBE": [-0.32, 0.66, 7.5, 8.5, 9.3], "bonds_at_the_saddle": "C–H 1.38 Å", "log10_prefactor": 14.3}, {"step": "cyclo[C(CH2)CHCHCHCH]* → cyclo[C(CH)CHCHCHCH]* + H*", "rev-vdW-DF2": [0.59, 1.1, 2.6, 4.4, 5.7], "r²SCAN+rVV10": [0.54, 1.11, 2.6, 4.4, 5.7], "optB88-vdW": [0.68, 1.21, 1.4, 3.4, 4.9], "RPBE": [0.67, 1.19, 1.7, 3.7, 5.1], "bonds_at_the_saddle": "C–H 1.51 Å", "log10_prefactor": 14.1}, {"step": "C6H6* → cyclo[CCHCHCHCHCH]* + H*", "rev-vdW-DF2": [0.56, 1.2, 2.2, 4.2, 5.7], "r²SCAN+rVV10": [0.47, 1.16, 2.6, 4.5, 5.9], "optB88-vdW": [0.62, 1.29, 1.2, 3.4, 4.9], "RPBE": [0.6, 1.26, 1.6, 3.7, 5.2], "bonds_at_the_saddle": "C–H 1.58 Å", "log10_prefactor": 14.7}, {"step": "cyclo[C(CH)CHCHCHCH]* → cyclo[C(C)CHCHCHCH]* + H*", "rev-vdW-DF2": [0.02, 0.63, 7.7, 8.7, 9.4], "r²SCAN+rVV10": [-0.04, 0.61, 8.0, 8.9, 9.6], "optB88-vdW": [0.08, 0.71, 6.9, 8.0, 8.8], "RPBE": [0.07, 0.69, 7.1, 8.2, 9.0], "bonds_at_the_saddle": "C–H 1.49 Å", "log10_prefactor": 14.3}, {"step": "cyclo[CCHCHCHCHCH]* → cyclo[CCCHCHCHCH]* + H*", "rev-vdW-DF2": [0.26, 1.01, 3.8, 5.6, 6.9], "r²SCAN+rVV10": [0.37, 1.17, 2.1, 4.2, 5.7], "optB88-vdW": [0.09, 0.84, 5.6, 7.1, 8.1], "RPBE": [-0.25, 0.51, 9.1, 10.0, 10.7], "bonds_at_the_saddle": "C–H 1.23 Å", "log10_prefactor": 14.5}, {"step": "cyclo[CCCHCHCHCH]* → CCHCHCHCHC*", "rev-vdW-DF2": [-0.6, 1.0, 3.3, 5.1, 6.3], "r²SCAN+rVV10": [-0.85, 1.04, 2.9, 4.7, 6.0], "optB88-vdW": [-0.36, 1.08, 2.5, 4.4, 5.7], "RPBE": [-0.09, 1.03, 3.0, 4.8, 6.1], "bonds_at_the_saddle": "C–C 1.85 Å", "log10_prefactor": 13.9}, {"step": "cyclo[C(C)CHCHCHCH]* → cyclo[C(C)CCHCHCH]* + H*", "rev-vdW-DF2": [0.34, 0.98, 4.6, 6.3, 7.4], "r²SCAN+rVV10": [0.34, 1.02, 4.2, 5.9, 7.1], "optB88-vdW": [0.28, 0.96, 4.9, 6.5, 7.6], "RPBE": [0.17, 0.84, 6.1, 7.5, 8.5], "bonds_at_the_saddle": "C–H 1.47 Å", "log10_prefactor": 14.9}, {"step": "cyclo[C(C)CCHCHCH]* → CCHCHCHCC*", "rev-vdW-DF2": [-0.29, 0.95, 4.1, 5.8, 7.0], "r²SCAN+rVV10": [-0.3, 1.03, 3.2, 5.1, 6.4], "optB88-vdW": [-0.37, 0.93, 4.3, 6.0, 7.2], "RPBE": [-0.51, 0.8, 5.7, 7.1, 8.2], "bonds_at_the_saddle": "C–C 1.96 Å", "log10_prefactor": 14.2}, {"step": "CCHCHCHCHC* → 2 CHCHC*", "rev-vdW-DF2": [0.52, 1.6, -2.9, 0.0, 2.1], "r²SCAN+rVV10": [0.44, 1.67, -3.6, -0.6, 1.6], "optB88-vdW": [0.59, 1.64, -3.3, -0.3, 1.8], "RPBE": [0.53, 1.63, -3.2, -0.2, 1.9], "bonds_at_the_saddle": "C–C 2.11 Å", "log10_prefactor": 14.1}, {"step": "CCHCHCHCC* → CCHCHCHC* + C*", "rev-vdW-DF2": [-0.56, 0.9, 4.0, 5.6, 6.7], "r²SCAN+rVV10": [-0.75, 0.92, 3.8, 5.4, 6.6], "optB88-vdW": [-0.4, 1.0, 3.0, 4.8, 6.0], "RPBE": [-0.23, 1.04, 2.5, 4.4, 5.7], "bonds_at_the_saddle": "C–C 1.92 Å", "log10_prefactor": 13.5}, {"step": "C* + H* → CH*", "times": "8", "rev-vdW-DF2": [-0.47, 0.63, 6.5, 7.6, 8.4], "r²SCAN+rVV10": [-0.37, 0.68, 6.0, 7.2, 8.1], "optB88-vdW": [-0.5, 0.66, 6.2, 7.3, 8.2], "RPBE": [-0.54, 0.62, 6.6, 7.7, 8.5], "bonds_at_the_saddle": "C–H 1.53 Å", "log10_prefactor": 13.2}, {"step": "CH* + C* → CHC*", "times": "1/2", "rev-vdW-DF2": [0.72, 1.44, -2.3, 0.4, 2.3], "r²SCAN+rVV10": [0.79, 1.53, -3.2, -0.4, 1.6], "optB88-vdW": [0.68, 1.41, -2.0, 0.6, 2.5], "RPBE": [0.65, 1.41, -2.0, 0.7, 2.5], "bonds_at_the_saddle": "C–C 2.29 Å", "log10_prefactor": 13.0}, {"step": "CHC* + CH* → CHCHC*", "times": "1/2", "rev-vdW-DF2": [0.0, 1.27, -0.5, 1.8, 3.4], "r²SCAN+rVV10": [0.08, 1.4, -1.9, 0.7, 2.5], "optB88-vdW": [-0.05, 1.25, -0.3, 2.0, 3.6], "RPBE": [-0.01, 1.27, -0.6, 1.8, 3.4], "bonds_at_the_saddle": "C–C 2.00 Å", "log10_prefactor": 13.0}, {"step": "CHCHC* + C* → CCHCHC*", "times": "5/2", "rev-vdW-DF2": [-0.53, 1.12, 1.2, 3.2, 4.7], "r²SCAN+rVV10": [-0.42, 1.27, -0.4, 1.9, 3.6], "optB88-vdW": [-0.54, 1.12, 1.2, 3.3, 4.7], "RPBE": [-0.57, 1.12, 1.2, 3.3, 4.7], "bonds_at_the_saddle": "C–C 2.13 Å", "log10_prefactor": 13.1}, {"step": "Ir* → Ir(s)", "reaction_energy_eV": {"rev-vdW-DF2": -1.83, "r²SCAN+rVV10": -1.93, "optB88-vdW": -1.73, "RPBE": -1.72}}]}, {"dose": "O2", "sum": "CCHCHCHC* + 63/4 O2(g) + 7 CH* → 12 CO2(g) + 5 H2O(g) + 5/2 O*", "steps": [{"step": "O2(g) → O2*", "times": "63/4", "rev-vdW-DF2": [-1.59, 0.0, 5.2, 5.1, 5.1], "r²SCAN+rVV10": [-1.55, 0.0, 5.2, 5.1, 5.1], "optB88-vdW": [-1.61, 0.0, 5.2, 5.1, 5.1], "RPBE": [-0.87, 0.0, 5.2, 5.1, 5.1]}, {"step": "O2* → 2 O*", "times": "63/4", "rev-vdW-DF2": [-2.37, 0.13, 11.9, 12.1, 12.3], "r²SCAN+rVV10": [-2.57, 0.22, 10.9, 11.3, 11.6], "optB88-vdW": [-2.37, 0.1, 12.2, 12.4, 12.5], "RPBE": [-2.16, 0.13, 11.8, 12.1, 12.2], "bonds_at_the_saddle": "O–O 1.68 Å", "log10_prefactor": 13.2}, {"step": "CCHCHCHC* + O* → CCHCH(O)CHC*", "rev-vdW-DF2": [0.71, 1.25, -1.2, 1.1, 2.8], "r²SCAN+rVV10": [0.72, 1.4, -2.8, -0.2, 1.6], "optB88-vdW": [0.77, 1.26, -1.2, 1.1, 2.7], "RPBE": [0.76, 1.26, -1.3, 1.0, 2.7], "bonds_at_the_saddle": "C–O 2.01 Å", "log10_prefactor": 12.1}, {"step": "CCHCH(O)CHC* → CCHCHO* + CHC*", "rev-vdW-DF2": [0.11, 0.87, 5.2, 6.7, 7.8], "r²SCAN+rVV10": [0.01, 0.9, 4.9, 6.5, 7.6], "optB88-vdW": [0.09, 0.84, 5.5, 7.0, 8.0], "RPBE": [-0.01, 0.87, 5.2, 6.8, 7.9], "bonds_at_the_saddle": "C–C 2.26 Å", "log10_prefactor": 14.4}, {"step": "CCHCHO* → CCHCO* + H*", "rev-vdW-DF2": [-0.08, 0.65, 7.9, 8.9, 9.6], "r²SCAN+rVV10": [-0.07, 0.68, 7.5, 8.5, 9.3], "optB88-vdW": [-0.04, 0.71, 7.1, 8.3, 9.1], "RPBE": [-0.16, 0.56, 8.8, 9.6, 10.2], "bonds_at_the_saddle": "C–H 1.46 Å", "log10_prefactor": 14.5}, {"step": "CCHCO* → CHC* + CO*", "rev-vdW-DF2": [-0.43, 0.69, 6.9, 8.1, 8.9], "r²SCAN+rVV10": [-0.61, 0.68, 7.0, 8.2, 9.0], "optB88-vdW": [-0.43, 0.67, 7.1, 8.3, 9.1], "RPBE": [-0.52, 0.69, 6.9, 8.2, 9.0], "bonds_at_the_saddle": "C–C 2.06 Å", "log10_prefactor": 14.2}, {"step": "CHC* + O* → CHCO*", "times": "2", "rev-vdW-DF2": [-0.66, 1.32, -1.1, 1.3, 3.0], "r²SCAN+rVV10": [-0.48, 1.48, -2.9, -0.1, 1.8], "optB88-vdW": [-0.74, 1.29, -0.9, 1.5, 3.2], "RPBE": [-0.95, 1.3, -1.0, 1.5, 3.1], "bonds_at_the_saddle": "C–O 2.00 Å", "log10_prefactor": 12.9}, {"step": "CHCO* → CO* + CH*", "times": "2", "rev-vdW-DF2": [-1.31, 0.41, 9.4, 10.1, 10.6], "r²SCAN+rVV10": [-1.49, 0.37, 9.9, 10.5, 10.9], "optB88-vdW": [-1.3, 0.44, 9.2, 9.9, 10.4], "RPBE": [-1.37, 0.39, 9.6, 10.3, 10.8], "bonds_at_the_saddle": "C–C 1.66 Å", "log10_prefactor": 13.7}, {"step": "CH* + O* → HCO*", "times": "9", "rev-vdW-DF2": [0.29, 1.7, -4.9, -1.7, 0.5], "r²SCAN+rVV10": [0.35, 1.84, -6.3, -2.9, -0.5], "optB88-vdW": [0.21, 1.69, -4.7, -1.6, 0.6], "RPBE": [0.12, 1.67, -4.5, -1.4, 0.8], "bonds_at_the_saddle": "C–O 1.88 Å", "log10_prefactor": 13.2}, {"step": "HCO* → CO* + H*", "times": "9", "rev-vdW-DF2": [-1.07, 0.51, 8.8, 9.6, 10.2], "r²SCAN+rVV10": [-1.16, 0.61, 7.7, 8.8, 9.5], "optB88-vdW": [-1.07, 0.5, 8.9, 9.7, 10.3], "RPBE": [-1.24, 0.36, 10.4, 10.9, 11.3], "bonds_at_the_saddle": "C–H 1.18 Å", "log10_prefactor": 14.1}, {"step": "CO* + O* → CO2*", "times": "12", "rev-vdW-DF2": [0.8, 1.28, -0.9, 1.5, 3.2], "r²SCAN+rVV10": [0.99, 1.42, -2.3, 0.4, 2.2], "optB88-vdW": [0.75, 1.3, -1.0, 1.4, 3.0], "RPBE": [0.36, 1.35, -1.5, 1.0, 2.7], "bonds_at_the_saddle": "O–C 1.76 Å", "log10_prefactor": 12.8}, {"step": "CO2* → CO2(g)", "times": "12", "rev-vdW-DF2": [0.17, 0.17, 12.3, 12.5, 12.6], "r²SCAN+rVV10": [0.26, 0.26, 11.4, 11.7, 11.9], "optB88-vdW": [0.22, 0.22, 11.8, 12.0, 12.2], "RPBE": [-0.1, 0.0, 13.0, 13.1, 13.1], "log10_prefactor": 14.0}, {"step": "H* + O* → OH*", "times": "10", "rev-vdW-DF2": [0.26, 1.18, 1.0, 3.1, 4.6], "r²SCAN+rVV10": [0.29, 1.33, -0.6, 1.8, 3.5], "optB88-vdW": [0.25, 1.21, 0.7, 2.9, 4.4], "RPBE": [0.2, 1.17, 1.1, 3.2, 4.7], "bonds_at_the_saddle": "O–H 1.43 Å", "log10_prefactor": 13.5}, {"step": "2 OH* → H2O* + O*", "times": "5", "rev-vdW-DF2": [-0.49, 0.0, 13.0, 13.1, 13.1], "r²SCAN+rVV10": [-0.47, 0.0, 13.0, 13.1, 13.1], "optB88-vdW": [-0.48, 0.0, 13.0, 13.1, 13.1], "RPBE": [-0.58, 0.0, 13.0, 13.1, 13.1], "bonds_at_the_saddle": "O–H 1.23 Å, H–O 1.20 Å", "log10_prefactor": 13.1}, {"step": "H2O* → H2O(g)", "times": "5", "rev-vdW-DF2": [0.53, 0.53, 10.0, 10.8, 11.3], "r²SCAN+rVV10": [0.7, 0.7, 8.2, 9.3, 10.1], "optB88-vdW": [0.52, 0.52, 10.1, 10.9, 11.4], "RPBE": [0.08, 0.08, 13.0, 13.1, 13.1], "log10_prefactor": 15.5}]}, {"dose": "NH3", "sum": "5/2 CCHCHC* + 5/2 O* → 5/2 H2O(g) + 10 C*", "steps": [{"step": "CCHCHC* → CHCHC* + C*", "times": "5/2", "rev-vdW-DF2": [0.53, 1.65, -3.9, -0.9, 1.2], "r²SCAN+rVV10": [0.42, 1.69, -4.3, -1.3, 0.9], "optB88-vdW": [0.54, 1.65, -4.0, -0.9, 1.2], "RPBE": [0.57, 1.69, -4.3, -1.2, 0.9], "bonds_at_the_saddle": "C–C 2.13 Å", "log10_prefactor": 13.6}, {"step": "CHCHC* → CHC* + CH*", "times": "5/2", "rev-vdW-DF2": [0.0, 1.27, 0.6, 2.9, 4.5], "r²SCAN+rVV10": [-0.08, 1.32, 0.2, 2.5, 4.1], "optB88-vdW": [0.05, 1.3, 0.4, 2.7, 4.3], "RPBE": [0.01, 1.29, 0.5, 2.8, 4.4], "bonds_at_the_saddle": "C–C 2.00 Å", "log10_prefactor": 14.1}, {"step": "CHC* → CH* + C*", "times": "5/2", "rev-vdW-DF2": [-0.72, 0.72, 5.1, 6.4, 7.3], "r²SCAN+rVV10": [-0.79, 0.73, 5.1, 6.4, 7.3], "optB88-vdW": [-0.68, 0.74, 5.0, 6.3, 7.2], "RPBE": [-0.65, 0.76, 4.8, 6.1, 7.1], "bonds_at_the_saddle": "C–C 2.29 Å", "log10_prefactor": 12.8}, {"step": "CH* → C* + H*", "times": "5", "rev-vdW-DF2": [0.47, 1.1, 2.6, 4.5, 5.8], "r²SCAN+rVV10": [0.37, 1.05, 3.2, 4.9, 6.2], "optB88-vdW": [0.5, 1.17, 1.9, 3.9, 5.3], "RPBE": [0.54, 1.17, 1.9, 3.9, 5.3], "bonds_at_the_saddle": "C–H 1.53 Å", "log10_prefactor": 14.2}, {"step": "H* + O* → OH*", "times": "5", "values": "as above"}, {"step": "2 OH* → H2O* + O*", "times": "5/2", "values": "as above"}, {"step": "H2O* → H2O(g)", "times": "5/2", "values": "as above"}]}]}, "competing_reactions": {"fastest_steps_of_each_reactant_and_ligand": {"Ir(MeCp)(chd)*": [{"step": "Ir(MeCp)(chd)* → Ir(chd)* + (MeCp)*", "values": "as above"}, {"step": "Ir(MeCp)(chd)* → Ir(cyclo[CH2CHCHCHCHCH])(MeCp)* + H*", "rev-vdW-DF2": [-2.83, 0.49, 8.9, 9.8, 10.4], "r²SCAN+rVV10": [-3.16, 0.63, 7.4, 8.5, 9.3], "optB88-vdW": [-2.6, 0.49, 9.0, 9.8, 10.4], "RPBE": [-1.2, 0.03, 13.0, 13.1, 13.1], "bonds_at_the_saddle": "C–H 1.60 Å", "log10_prefactor": 14.1}, {"step": "Ir(MeCp)(chd)* → Ir(cyclo[C(CH2)CHCHCHCH])(chd)* + H*", "rev-vdW-DF2": [-2.82, 0.6, 7.7, 8.8, 9.5], "r²SCAN+rVV10": [-3.1, 0.62, 7.5, 8.6, 9.3], "optB88-vdW": [-2.63, 0.71, 6.6, 7.8, 8.7], "RPBE": [-1.71, 0.58, 8.0, 9.0, 9.7], "bonds_at_the_saddle": "C–H 1.44 Å", "log10_prefactor": 14.1}, {"step": "Ir(MeCp)(chd)* → Ir(MeCp)(chd)(g)", "rev-vdW-DF2": [1.18, 1.18, 5.9, 8.1, 9.6], "r²SCAN+rVV10": [1.57, 1.57, 1.8, 4.6, 6.6], "optB88-vdW": [1.26, 1.26, 5.0, 7.3, 8.9], "RPBE": [-0.53, 0.0, 13.0, 13.1, 13.1], "log10_prefactor": 18.5}], "O2*": [{"step": "O2* → 2 O*", "values": "as above"}, {"step": "O2* → O2(g)", "rev-vdW-DF2": [1.59, 1.59, 0.3, 3.2, 5.1], "r²SCAN+rVV10": [1.55, 1.55, 0.8, 3.6, 5.5], "optB88-vdW": [1.61, 1.61, 0.2, 3.0, 5.0], "RPBE": [0.87, 0.87, 8.0, 9.5, 10.5], "log10_prefactor": 17.2}], "NH3*": [{"step": "NH3* → NH3(g)", "rev-vdW-DF2": [1.3, 1.3, 2.8, 4.9, 6.5], "r²SCAN+rVV10": [1.48, 1.48, 0.9, 3.4, 5.2], "optB88-vdW": [1.28, 1.28, 3.1, 5.2, 6.7], "RPBE": [0.74, 0.74, 8.8, 9.9, 10.7], "log10_prefactor": 16.4}, {"step": "NH3* + O* → NH2* + OH*", "rev-vdW-DF2": [0.56, 1.03, 2.9, 4.5, 5.7], "r²SCAN+rVV10": [0.54, 1.13, 1.8, 3.6, 4.9], "optB88-vdW": [0.59, 1.02, 3.0, 4.6, 5.8], "RPBE": [0.64, 0.96, 3.6, 5.1, 6.2], "bonds_at_the_saddle": "N–H 1.41 Å, H–O 1.12 Å", "log10_prefactor": 13.6}, {"step": "NH3* + NH* → 2 NH2*", "rev-vdW-DF2": [0.52, 1.02, 2.5, 4.2, 5.4], "r²SCAN+rVV10": [0.5, 1.08, 2.0, 3.7, 5.0], "optB88-vdW": [0.53, 1.02, 2.5, 4.2, 5.4], "RPBE": [0.59, 1.04, 2.4, 4.1, 5.3], "bonds_at_the_saddle": "N–H 1.23 Å, H–N 1.35 Å", "log10_prefactor": 13.2}, {"step": "NH3* → NH2* + H*", "rev-vdW-DF2": [0.3, 1.32, 0.7, 2.7, 4.2], "r²SCAN+rVV10": [0.25, 1.41, -0.3, 2.0, 3.6], "optB88-vdW": [0.33, 1.33, 0.5, 2.6, 4.1], "RPBE": [0.44, 1.38, 0.0, 2.2, 3.8], "bonds_at_the_saddle": "N–H 1.66 Å", "log10_prefactor": 14.3}], "(MeCp)*": [{"step": "(MeCp)* → cyclo[C(CH2)CHCHCHCH]* + H*", "values": "as above"}, {"step": "(MeCp)* + O* → cyclo[C(CH2)CHCHCHCH]* + OH*", "rev-vdW-DF2": [-0.23, 1.1, 2.5, 4.3, 5.6], "r²SCAN+rVV10": [-0.33, 1.15, 2.0, 3.9, 5.2], "optB88-vdW": [-0.18, 1.11, 2.4, 4.3, 5.5], "RPBE": [-0.12, 1.13, 2.2, 4.0, 5.4], "bonds_at_the_saddle": "C–H 1.46 Å, H–O 1.13 Å", "log10_prefactor": 14.0}], "chd*": [{"step": "chd* → cyclo[CH2CHCHCHCHCH]* + H*", "rev-vdW-DF2": [-0.48, 0.44, 9.2, 9.8, 10.3], "r²SCAN+rVV10": [-0.6, 0.4, 9.6, 10.2, 10.6], "optB88-vdW": [-0.42, 0.53, 8.2, 9.0, 9.6], "RPBE": [-0.35, 0.56, 7.9, 8.8, 9.4], "bonds_at_the_saddle": "C–H 1.48 Å", "log10_prefactor": 13.7}, {"step": "chd* → chd(g)", "rev-vdW-DF2": [2.53, 2.53, -7.9, -3.2, 0.0], "r²SCAN+rVV10": [2.96, 2.96, -12.5, -7.0, -3.3], "optB88-vdW": [2.38, 2.38, -6.3, -1.9, 1.1], "RPBE": [0.81, 0.81, 10.5, 11.9, 12.9], "log10_prefactor": 19.0}]}, "the_precursor_alone": {"about": "One dose and purge of the precursor on the clean face at 400 °C, in rev-vdW-DF2's simulation.", "gases_given_off_less_taken_up_per_nm2": {"H2(g)": 6.2, "Ir(MeCp)(chd)(g)": -1.7, "C6H6(g)": 0.55}, "left_on_each_nm2": {"CCHCHCHC*": 2.6, "CCHCHC*": 0.82, "C*": 0.56}, "one_of_its_routes": "Ir(MeCp)(chd)(g) → Ir(s) + C6H6(g) + CCHCHCHC* + 3 H2(g) + C*", "steps": [{"step": "Ir(MeCp)(chd)(g) → Ir(MeCp)(chd)*", "values": "as above"}, {"step": "Ir(MeCp)(chd)* → Ir(chd)* + (MeCp)*", "values": "as above"}, {"step": "Ir(chd)* → Ir(cyclo[CH2CHCHCHCHCH])* + H*", "values": "as above"}, {"step": "Ir(cyclo[CH2CHCHCHCHCH])* → Ir* + cyclo[CH2CHCHCHCHCH]*", "values": "as above"}, {"step": "cyclo[CH2CHCHCHCHCH]* → C6H6* + H*", "values": "as above"}, {"step": "(MeCp)* → cyclo[C(CH2)CHCHCHCH]* + H*", "values": "as above"}, {"step": "cyclo[C(CH2)CHCHCHCH]* → cyclo[C(CH)CHCHCHCH]* + H*", "values": "as above"}, {"step": "C6H6* → C6H6(g)", "rev-vdW-DF2": [2.29, 2.29, -6.0, -1.8, 1.1], "r²SCAN+rVV10": [2.73, 2.73, -10.8, -5.8, -2.3], "optB88-vdW": [2.04, 2.04, -3.4, 0.3, 2.9], "RPBE": [0.5, 0.5, 13.0, 13.1, 13.1], "log10_prefactor": 18.3}, {"step": "cyclo[C(CH)CHCHCHCH]* → cyclo[C(C)CHCHCHCH]* + H*", "values": "as above"}, {"step": "cyclo[C(C)CHCHCHCH]* → cyclo[C(C)CCHCHCH]* + H*", "values": "as above"}, {"step": "cyclo[C(C)CCHCHCH]* → CCHCHCHCC*", "values": "as above"}, {"step": "CCHCHCHCC* → CCHCHCHC* + C*", "values": "as above"}, {"step": "2 H* → H2*", "times": "3", "rev-vdW-DF2": [0.96, 1.01, 4.0, 6.0, 7.3], "r²SCAN+rVV10": [1.18, 1.19, 2.2, 4.4, 6.0], "optB88-vdW": [0.88, 0.95, 4.7, 6.5, 7.8], "RPBE": [0.77, 0.93, 4.9, 6.7, 7.9], "bonds_at_the_saddle": "H–H 0.76 Å", "log10_prefactor": 14.9}, {"step": "H2* → H2(g)", "times": "3", "rev-vdW-DF2": [0.05, 0.05, 11.1, 11.0, 11.0], "r²SCAN+rVV10": [0.06, 0.06, 11.0, 10.9, 10.9], "optB88-vdW": [0.06, 0.06, 11.0, 10.9, 10.9], "RPBE": [-0.02, 0.0, 11.8, 11.6, 11.5], "log10_prefactor": 11.4}, {"step": "Ir* → Ir(s)", "values": "as above"}]}, "by_thermodynamics": {"about": "Each reactant's most favourable overall reaction by itself or with the film, whatever its rate, among the calculated solids and this network's gases, by rev-vdW-DF2's free energy at 300 °C.", "Ir(MeCp)(chd)": {"reaction": "Ir(MeCp)(chd)(g) → Ir(s) + 33/4 C(s) + 15/4 CH4(g)", "electronic energy, and free energy at 200, 300 and 400 °C with each gas at 1 bar, in eV": {"rev-vdW-DF2": [-5.45, -7.22, -7.55, -7.87], "r²SCAN+rVV10": [-5.63, -7.41, -7.73, -8.05], "optB88-vdW": [-5.64, -7.41, -7.74, -8.06], "RPBE": [-4.45, -6.23, -6.56, -6.87]}, "agreement": "The functionals agree on the sign at 300 °C, where they differ by up to 1.18 eV, or 16% of its mean size."}, "O2": {"reaction": "Ir(s) + O2(g) → IrO2(s)", "electronic energy, and free energy at 200, 300 and 400 °C with each gas at 1 bar, in eV": {"rev-vdW-DF2": [-2.81, -1.81, -1.61, -1.41], "r²SCAN+rVV10": [-2.98, -1.98, -1.78, -1.58], "optB88-vdW": [-3.06, -2.06, -1.87, -1.67], "RPBE": [-1.8, -0.8, -0.61, -0.41]}, "agreement": "The functionals agree on the sign at 300 °C, where they differ by up to 1.26 eV, or 86% of its mean size."}, "NH3": {"reaction": "NH3(g) → 3/2 H2(g) + 1/2 N2(g)", "electronic energy, and free energy at 200, 300 and 400 °C with each gas at 1 bar, in eV": {"rev-vdW-DF2": [0.84, -0.01, -0.12, -0.24], "r²SCAN+rVV10": [0.99, 0.14, 0.03, -0.09], "optB88-vdW": [0.77, -0.08, -0.19, -0.31], "RPBE": [0.8, -0.05, -0.16, -0.28]}, "agreement": "The functionals disagree on the sign at 300 °C, where they differ by up to 0.22 eV, or 176% of its mean size."}}, "decomposition_in_the_gas": {"method": "Single points in Gaussian bases in our DFT code, on PBE0-D3(BJ) structures, for the single steps that a search with the learned potential OrbMol-v2 found likeliest. Saddles have transition-state theory's rates, and bonds that break without one a ceiling, from rejoining at every collision. The rates are for 10 Pa of the vapour in 100 Pa of N2, and are forward ones alone, so less is lost where the products rejoin. Surfaces, chains and routes of several steps aren't counted, and can be far faster. Against 5 measured rates of silanes' and aluminium alkyls' eliminations at high pressure, the rates were off by a mean factor of 18.1 in ωB97M-V, 19.8 in PBE0-D3(BJ) and 86.0 in r²SCAN-D4. As free-energy barriers, in ωB97M-V, 8 differences between them of over 0.2 eV (0.68 on average) were 29% off, and 100% had the right sign. So ωB97M-V missed our pass mark (tenfold, with differences under 50% off and 85% right in sign). No transition metal's rate was checked, nor the slowing at low pressure. These rates aren't in the simulation.", "Ir(MeCp)(chd)": {"fastest_at_400_°C": "Ir(MeCp)(chd) → IrH(chd) + cyclo[C(CH2)CHCHCHCH]", "doubts": ["A cyclic diene can pass its hydrogens to the metal and on to another ligand, or lose them as H2, in several steps, which the total lacks."], "log10 of a ceiling on the calculated channels' forward rate per second at 200, 300 and 400 °C": {"ωB97M-V": [-22.2, -14.9, -9.7], "PBE0-D3(BJ)": [-22.1, -14.8, -9.7], "r²SCAN-D4": [-19.7, -12.8, -7.9], "ωB97M(2)": [-24.3, -16.7, -11.3], "CCSD(T)": [-21.0, -13.8, -8.8]}}, "O2": {"fastest_at_400_°C": "O2 → 2 O", "log10 of a ceiling on the calculated channels' forward rate per second at 200, 300 and 400 °C": {"ωB97M-V": [-48.3, -38.7, -32.0], "PBE0-D3(BJ)": [-49.1, -39.4, -32.5], "r²SCAN-D4": [-51.4, -41.2, -34.1], "ωB97M(2)": [-47.9, -38.4, -31.7], "CCSD(T)": [-45.8, -36.6, -30.2]}}, "NH3": {"fastest_at_400_°C": "NH3 → NH2 + H", "log10 of a ceiling on the calculated channels' forward rate per second at 200, 300 and 400 °C": {"ωB97M-V": [-38.2, -29.6, -23.6], "PBE0-D3(BJ)": [-36.8, -28.6, -22.7], "r²SCAN-D4": [-36.3, -28.1, -22.3], "ωB97M(2)": [-38.4, -29.8, -23.8], "CCSD(T)": [-37.9, -29.4, -23.5]}}}}, "simulated_growth": {"about": "Simulated every 25 °C. Growth is the metal's atoms a nm² in the last cycle, and counts from 0.15. It's unlimited, as in chemical vapour deposition, if it's over 30 or if a dose of the precursor by itself still deposits over a quarter as much after 200 to 1,900 s of it, on the shared steps, which lack any traps or routes that this cycle's add. That deposit may then still be changing, by tenfold or more. What one reactant deposits otherwise is named at about that share, and etching is a net loss of the metal. Such rates assume an endless supply of gas. Self-limited growth needn't be saturated, since the cycle may clear the residues that stop a reactant by itself. A window is where growth is self-limited, the metal's share of the deposit is within 9 at.% of the film's, the precursor doesn't go on depositing with its residues, and no foreign solid is named. One is named only if it's favoured at the end of every dose (in unlimited growth, of the precursor's), among the elements and the incomplete set of compounds, nearly all binary, that were calculated. The face also has to hold over one atom a nm² of each of its foreign elements, even if only in whole ligands, so a solid may be favoured within a window too. Of several, the one that gains most for each of its atoms is named, though another may be more stable. Wherever growth passed those tests as self-limited, up to five cycles were also run with the precursor's dose 100 times as long, and likewise with that of any co-reactant with Al or Zn. The precursor's part of a deposit is its metal, and that co-reactant's is all the rest. Unless that part was then under 4.5 atoms a nm², or under 7.5 times the usual growth, whole runs followed with the dose 10 and 100 times as long, and one that swings gives its mean. A rise from one length to the next is steep if each usual dose's length adds over 0.15 atoms a nm², and over a quarter of the usual growth. Growth doesn't count as self-limited where that part passes 45 atoms a nm² (80 for the precursor on a metal, with a co-reactant of Si or B, or with one of Al or Zn where the precursor alone deposits under 0.15) with or after a steep rise, even if it then levels off. Where the hundredfold dose gave under 45, but over 13.5 and over 22.5 times the usual growth, a dose 1,000 times as long was run too, which counts only if its own rise is steep. All those runs start from the clean face, which a longer dose can poison sooner, so a rise can be missed. The amounts are given up to 400 °C, and not for the further runs. All four functionals put every checked deposition from a halide, a carbonyl or RuO4 too far uphill, by about half of its enthalpy's mean size, so a lack of growth, or etching, may be false even where they agree.", "doubt": "The precursor's carbon has no sink in the model's main runs, so any that stays shuts the face, and limits the growth by assumption. A lack of deposition by the precursor alone, or a window's upper end, is therefore no sign that it's stable. In the other limit, if its carbon can also become graphite with no barrier, which may be too easy, the precursor alone first goes on depositing at 425 °C in rev-vdW-DF2. Only bare C atoms and chains become graphite, so any other fragments can jam the face, and delay that by over 100 K. IrO2 or IrO3 leaves as fast as its vapour pressure in the model allows at 325 to 650 °C in rev-vdW-DF2; 500 to 650 °C in r²SCAN+rVV10; 325 to 650 °C in optB88-vdW. That rate is an upper bound, and the pressure can be several powers of ten off, so any etching, onset or end of growth there is unsure. Up to 400 °C the film is etched as IrO3 in only some functionals (400 °C in rev-vdW-DF2; 50 to 400 °C in RPBE), so that may be their error. At 50 °C that gas's vapour pressure is about 1e-21 Pa in rev-vdW-DF2, 1e-30 Pa in r²SCAN+rVV10, 1e-22 Pa in optB88-vdW and 1e2 Pa in RPBE. Whether rev-vdW-DF2 has a window rests on which adsorbates are assumed to crowd each other.", "rev-vdW-DF2": {"outcomes": {"50 to 100 °C": "no growth of Ir, with solid C favoured", "125 to 175 °C": "self-limited growth, with solid C favoured", "200 to 350 °C": "self-limited growth", "375 °C": "no growth of Ir", "400 to 650 °C": "etching"}, "°C": [100, 150, 200, 250, 300, 350, 400], "Ir in a cycle": [0, 1.3, 0.47, 1.3, 1.8, 1.2, -5.1], "Ir from the precursor alone, with no sink for its carbon": [0, 0, 0, 0, 0, 0, 0], "Ir from the precursor alone, if its residues can form solids, and its carbon graphite, with no barrier": [0, 0, 0, 0, 0, 0, 0], "still_changing_in_the_last_cycle": "175 to 225 °C", "earlier_cycles_that_did_grow_where_the_last_doesn't,_if_ten_or_more": {"75 °C": 14}, "C left in broken ligands by its first dose": [15, 14, 15, 15, 17, 18, 17], "at_100_°C_where_the_cycles_give_no_growth": {"left_on_each_nm2": {"O*": 10, "CCHCHCHCHC*": 1.7, "IrO(chd)*": 0.7, "N*": 0.15}, "most_limiting_step": "NH3* + O* → NH2* + OH*, in the dose and purge of NH3. Its barrier on the bare face is 1.03 eV. Made ten times faster both ways, it raises the growth a few cycles later from 0.00059 to 0.0029, the most of 56 tried that pile up no residue. Over the last 20 of 200 more cycles the mean growth is 0.0047 with that haste, and 0.00089 without."}}, "r²SCAN+rVV10": {"outcomes": {"50 to 100 °C": "no growth of Ir, with solid C favoured", "125 to 250 °C": "self-limited growth, with solid C favoured", "275 to 550 °C": "self-limited growth", "575 to 650 °C": "etching"}, "°C": [100, 150, 200, 250, 300, 350, 400], "Ir in a cycle": [0.1, 1.2, 1.2, 0.3, 0.97, 1.7, 1.7], "Ir from the precursor alone, with no sink for its carbon": [0, 0, 0, 0, 0, 0, 0], "Ir from the precursor alone, if its residues can form solids, and its carbon graphite, with no barrier": [0, 0, 0, 0, 0, 0, 0], "still_changing_in_the_last_cycle": "150 to 250 °C", "C left in broken ligands by its first dose": [15, 16, 16, 16, 18, 19, 19], "at_100_°C_where_the_cycles_give_no_growth": {"left_on_each_nm2": {"CH*": 4.9, "NH*": 4.2, "N*": 3.8, "H*": 1.1}, "most_limiting_step": "O2* → 2 O*, in the dose and purge of O2. Its barrier on the bare face is 0.22 eV. Made ten times faster both ways, it raises the growth a few cycles later from 0.1 to 0.22, the most of 37 tried that pile up no residue. Over the last 20 of 200 more cycles the mean growth is 0.19 with that haste, and 0.086 without."}}, "optB88-vdW": {"outcomes": {"50 °C": "no growth of Ir, with solid C favoured", "75 °C": "no growth of Ir, with solid IrO2 favoured", "100 to 175 °C": "self-limited growth, with solid C favoured", "200 to 375 °C": "self-limited growth", "400 °C": "no growth of Ir", "425 to 650 °C": "etching"}, "°C": [100, 150, 200, 250, 300, 350, 400], "Ir in a cycle": [1.0, 2.3, 2.2, 2.3, 2.4, 2.0, 0.12], "Ir from the precursor alone, with no sink for its carbon": [0.018, 0, 0, 0, 0, 0, 0], "Ir from the precursor alone, if its residues can form solids, and its carbon graphite, with no barrier": [0.025, 0, 0, 0, 0, 0, 1.5], "still_changing_in_the_last_cycle": "75 °C", "earlier_cycles_that_did_grow_where_the_last_doesn't,_if_ten_or_more": {"75 °C": 64}, "C left in broken ligands by its first dose": [13, 16, 16, 17, 18, 19, 18], "at_75_°C_where_the_cycles_give_no_growth": {"left_on_each_nm2": {"O*": 8.1, "IrO(chd)*": 2.0, "N*": 1.4, "NH*": 0.38}, "most_limiting_step": "None was confirmed. Making Ir(MeCp)(chd)* → Ir(cyclo[CH2CHCHCHCHCH])(MeCp)* + H* ten times faster both ways raises the growth a few cycles later from -0.002 to 0.014, the most of 46 tried that pile up no residue, but that gain fades. Over the last 20 of 200 more cycles the mean growth is 0.00017 with that haste, and -0.00026 without. No other step was followed so long."}}, "RPBE": {"outcomes": {"50 to 650 °C": "etching"}, "°C": [100, 150, 200, 250, 300, 350, 400], "Ir in a cycle": [-39, -190, -310, -1100, -4100, -12000, -41000], "Ir from the precursor alone, with no sink for its carbon": [0, 0, 0, 0, 0, 0, 0], "Ir from the precursor alone, if its residues can form solids, and its carbon graphite, with no barrier": [0, 0, 0, 0, 0, 0, 0], "still_changing_in_the_last_cycle": "150 to 200 °C", "C left in broken ligands by its first dose": [0, 0, 0, 0, 0, 0, 0]}, "rev-vdW-DF2, if every adsorbate crowds every other": {"50 to 225 °C": "no growth of Ir, with solid IrO2 favoured", "250 to 325 °C": "no growth of Ir, with solid C favoured", "350 °C": "etching, with solid C favoured", "375 to 425 °C": "etching", "450 °C": "etching, with solid C favoured", "475 to 650 °C": "etching"}}, "one_simulated_cycle": {"about": "Cycle 15 of rev-vdW-DF2's simulation at 275 °C, on each nm². Only the largest amounts are given.", "doses": [{"dose": "Ir(MeCp)(chd)", "gases_given_off_less_taken_up": {"H2(g)": 6.0, "Ir(MeCp)(chd)(g)": -1.7, "C6H6(g)": 0.49, "HCN(g)": 0.34, "N2(g)": 0.012}, "left_after_its_purge": {"N*": 5.5, "CCHCHCHC*": 2.8, "CHCCHC*": 0.34, "CCHCHC*": 0.31, "C*": 0.24, "CCHC*": 0.22}}, {"dose": "O2", "gases_given_off_less_taken_up": {"O2(g)": -24, "CO2(g)": 16, "H2O(g)": 4.5, "NO(g)": 1.6, "N2(g)": 1.5, "H2(g)": 0.27, "HCN(g)": 0.015}, "left_after_its_purge": {"O*": 10, "CN*": 1.0, "CCHCHC*": 0.22}}, {"dose": "NH3", "gases_given_off_less_taken_up": {"H2O(g)": 9.7, "NH3(g)": -7.4, "HCN(g)": 1.1, "H2(g)": 0.95, "N2(g)": 0.57, "NO(g)": 0.29, "CO2(g)": 0.018}, "left_after_its_purge": {"N*": 5.8, "C*": 0.18, "CCHCHC*": 0.13, "CN*": 0.12}}]}, "simulated_window_up_to_400_°C": {"rev-vdW-DF2": "200 to 350 °C", "r²SCAN+rVV10": "275 to 400 °C", "optB88-vdW": "200 to 375 °C", "RPBE": "none", "agreement": "The functionals disagree on whether there is one.", "rev-vdW-DF2, if every adsorbate crowds every other": "none", "rev-vdW-DF2, if the steps whose tops weren't found have no barrier": "200 to 350 °C", "what the precursor's own deposition leaves of each window if its carbon can also become graphite with no barrier": {"rev-vdW-DF2": "200 to 350 °C", "r²SCAN+rVV10": "275 to 400 °C", "optB88-vdW": "200 to 375 °C"}, "caveat": "Within rev-vdW-DF2's window, a long dose of the precursor by itself favours solid C. It might go on decomposing on that solid, which the model can't show, so a real window may end far lower.", "solids_within_a_cycle": "At 275 °C rev-vdW-DF2 favours solid C after Ir(MeCp)(chd), by 0.64 eV an atom; and IrO2 after O2, by 0.44 eV an atom. The model keeps such atoms on top, for another dose to remove, so a real film may be less pure, or that solid.", "self-limited growth, without the window's other conditions": {"rev-vdW-DF2": "125 to 350 °C", "r²SCAN+rVV10": "125 to 400 °C", "optB88-vdW": "100 to 375 °C", "RPBE": "none"}}}